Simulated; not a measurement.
{"step": "cyclo[BBB]* → BBB*", "face": "Ru(10-15)", "about": "Part of a survey of atoms and small clusters of C, B, Si and P, some with N or O, which a precursor or co-reactant might leave in the thermal atomic layer deposition of Ru on itself. The slab was cut from the crystal at rev-vdW-DF2's lattice (a = 2.711, c = 4.276 Å), and is 7.2 Å thick, with its lowest 50% of atoms held. It has narrow (0001) terraces, between steps of both close-packed sorts. In rev-vdW-DF2's tests of this slab with Cl, CO and an adatom, a finer k-mesh than the energies' moved an energy of adsorption by up to 0.01 eV (0.6%), a wider cell (where the site was the same) by 0.01 eV (0.6%), and more held layers by 0.13 eV (7.0%), where the percentages are of those energies' mean size.", "method": "Plane-wave PAW DFT in our DFT code. rev-vdW-DF2 made the structures and vibrations, from starts that learned potentials proposed, and r²SCAN+rVV10, optB88-vdW and RPBE are single points on those structures. optB88-vdW is close kin to rev-vdW-DF2, so their agreement shows little, and RPBE has no dispersion, so it binds large fragments too weakly. A star marks what is adsorbed. Each fragment is alone in its cell on a clean face, where a film that grows is crowded and rough. Energies are electronic, with no zero-point energy unless they say so. The slab is Ru80, with its lowest 40 atoms held, in a cell of 1.35 nm² by 22.5 Å, with a dipole correction. Its k-mesh is 2×2 shifted for structures and 3×3 for energies, which are extrapolated from a Gaussian smearing of 0.2 eV. Each energy had a search for lower electronic states. rev-vdW-DF2's also tested for a magnet, and the other methods have spin only where it found one. Wavenumbers are with the slab held still, so by the reduced mass the stretch of a bond to one of its atoms is too low, by up to about half where that atom is much the lighter. Reactants and products are each at their lowest found, and apart, from runs that aren't among those timed here. Atoms count as bonded within 1.22 times the sum of their covalent radii plus 0.1 Å, and hollows of different stacking aren't told apart.", "search": "The learned potential PET-MAD began 18 scans and 40 guesses with the bonds half made, and refined the lowest, which it also tried at 24 other places. Another learned potential climbed from 32 copies of the lowest tops. DFT tried 2 of the lowest paths, and a lower one may exist. Moves between sites and conformers are taken to be faster than the step. One calculator jumped between all these structures, which is the likely cause of any warning on its trajectory's energy.", "known_errors": ["Against 15 barriers of small molecules on Ru, Rh, Ir and NiAl, derived from measurements (three are those of functionals that match molecular beams, one of them RPBE), the mean absolute error was 0.41 eV (46% of the mean size) in rev-vdW-DF2, 0.50 (55%) in r²SCAN+rVV10, 0.35 (39%) in optB88-vdW and 0.16 (18%) in RPBE. On average rev-vdW-DF2 put the 7 from the gas 0.56 eV (77%) too low, the 5 splittings on the surface 0.29 eV (31%) too low and the 3 recombinations 0.28 eV (22%) too high. In rev-vdW-DF2, 29 differences between them of over 0.2 eV (0.87 on average) were 58% off, and 86% had the right sign. So rev-vdW-DF2 missed our pass mark (0.2 eV and 25%, with differences under 50% off and 85% right in sign). RPBE met it. Trends between faces are barely tested. No measured case had a halogen, a precursor or a large ligand, or was on Mo or a silicide.", "No measured case had B, Si, P, a bare cluster or a C–C scission, and the error in an energy of formation grows with each atom.", "A random 162 steps were searched again on PET-MAD alone, about three times as hard and from another seed. In rev-vdW-DF2 its top was over 0.1 eV lower (about 14% of a typical barrier) in 24, and that much higher in 11. Only 10 of the lower ones were converged saddles that lead to the products, and those were at most 0.5 eV lower.", "As a test of the program alone, VASP made r²SCAN+rVV10 single points on the same structures for 1099 steps of smaller fragments without spin. Its barriers differed from our DFT code's by a mean 0.004 eV (0.6% of their mean size), and by at most 0.03."], "outcome": "The top is a saddle that was converged on DFT's forces, with a negative curvature along its mode. DFT relaxations from its two sides gave the structures before and after it. Those could stop at 0.05 eV/Å, so either may be a shelf and no true minimum.", "top_above_the_reactants_eV": {"rev-vdW-DF2": 0.24, "r²SCAN+rVV10": 0.28, "optB88-vdW": 0.26, "RPBE": 0.25, "range": "0.04 eV, 16% of their mean size (0.04 eV without RPBE)"}, "reaction_energy_eV": {"rev-vdW-DF2": -0.58, "r²SCAN+rVV10": -0.53, "optB88-vdW": -0.58, "RPBE": -0.73, "range": "0.20 eV, 33% of their mean size (0.05 eV without RPBE)", "signs": "agree"}, "rates": {"about": "By transition-state theory, at kT/h over the highest in free energy of the top and the two sides, with no tunnelling, diffusion or count of equivalent paths. Where two fragments meet, a constant is per site, and is to be multiplied by both coverages. The adsorbate's atoms vibrate harmonically on a rigid slab, with imaginary modes and those under 50 cm⁻¹ raised to that, which understates the entropy of what is loosely bound.", "°C": [200, 300, 400], "forward": {"rev-vdW-DF2_zero_point_change_to_the_top_eV": -0.04, "rev-vdW-DF2_prefactor_over_the_top_at_300_°C_per_s": "1.1e+13", "log10_rate_constant_per_s": {"rev-vdW-DF2": [10.8, 11.2, 11.6], "r²SCAN+rVV10": [10.5, 11.0, 11.3], "optB88-vdW": [10.6, 11.1, 11.4], "RPBE": [10.7, 11.2, 11.5], "range": [0.3, 0.2, 0.3], "range_without_RPBE": [0.3, 0.2, 0.3]}}, "backward": {"rev-vdW-DF2_zero_point_change_to_the_top_eV": 0.0, "rev-vdW-DF2_prefactor_over_the_top_at_300_°C_per_s": "4.7e+12", "log10_rate_constant_per_s": {"rev-vdW-DF2": [4.0, 5.5, 6.6], "r²SCAN+rVV10": [4.1, 5.6, 6.7], "optB88-vdW": [3.7, 5.3, 6.4], "RPBE": [2.3, 4.1, 5.4], "range": [1.8, 1.5, 1.3], "range_without_RPBE": [0.4, 0.3, 0.3]}}}, "in_rev-vdW-DF2": {"apart": {"cyclo[BBB]*": "B to 4 Ru; B to 3 Ru (×2)", "BBB*": "B to 5 Ru (×2); B to 4 Ru"}, "along_the_path": {"before": {"eV_against_the_top_on_the_structures_mesh": -0.04, "parting_B1–B3_Å": 1.89, "bonded": "B to 4 Ru (×2); B to 3 Ru"}, "top": {"eV_against_the_top_on_the_structures_mesh": 0.0, "parting_B1–B3_Å": 2.19, "bonded": "B to 4 Ru (×2); B to 2 Ru"}, "after": {"eV_against_the_top_on_the_structures_mesh": -0.55, "parting_B1–B3_Å": 3.32, "bonded": "B to 4 Ru (×2); B to 3 Ru"}}, "at_the_top": {"bonds_to_the_slab_Å": {"B1–Ru(s)": [2.05, 2.19, 2.24, 2.44], "B2–Ru(s)": [2.07, 2.07], "B3–Ru(s)": [2.05, 2.19, 2.23, 2.43]}, "own_bonds_Å": {"B1–B2": 1.7, "B2–B3": 1.7}, "bader_charge_e": -0.21, "bader_charges_e": {"B1": -0.02, "B2": -0.17, "B3": -0.02}, "work_function_eV": {"clean": 4.87, "with_it": 4.98}, "d_band_centre_of_the_bonded_atoms_when_clean_eV": -1.54, "largest_move_of_a_slab_atom_Å": 0.15, "wavenumbers_cm-1": "200i 182 393 403 421 499 537 816 835", "structure_Å": "B1 0.00 0.00 0.26; B2 -1.15 -1.23 0.53; B3 0.24 -2.18 0.25; Ru(s) 0.22 1.64 -1.53; Ru(s) 0.57 -1.04 -1.64; Ru(s) -1.90 0.15 -0.82; Ru(s) 1.98 0.49 0.07; Ru(s) -1.59 -2.74 -0.82; Ru(s) 0.80 -3.73 -1.53; Ru(s) 2.28 -2.24 0.07"}}, "run_times": ["a search for a fragment's poses with the learned potential PET-MAD (83 atoms): 636 s on 16 vCPUs (Intel Xeon).", "a search for a step's saddles with the learned potential PET-MAD (83 atoms): 494 s on 16 vCPUs (AMD EPYC).", "rev-vdW-DF2 search for a saddle and its ends in our DFT code, with the learned potential PET-MAD choosing the steps, 2 runs (83 atoms): 614 to 978 s each on 16 vCPUs (Intel Xeon).", "rev-vdW-DF2 relaxation of a slab in our DFT code (80 atoms): 45 s on 16 vCPUs (AMD EPYC).", "rev-vdW-DF2 single point on a slab in our DFT code, with a search for lower electronic states, 3 runs (80 to 83 atoms): 29 to 1,401 s each on 16 vCPUs (AMD EPYC, Intel Xeon).", "r²SCAN+rVV10 single point on a slab in our DFT code, with a search for lower electronic states, 2 runs (80 to 83 atoms): 156 to 203 s each on 16 vCPUs (AMD EPYC).", "optB88-vdW single point on a slab in our DFT code, with a search for lower electronic states, 2 runs (80 to 83 atoms): 54 to 224 s each on 16 vCPUs (AMD EPYC, Intel Xeon).", "RPBE single point on a slab in our DFT code, with a search for lower electronic states, 2 runs (80 to 83 atoms): 37 to 60 s each on 16 vCPUs (AMD EPYC, Intel Xeon).", "searches for saddles and their ends with a learned potential, and not DFT (83 atoms): 20 s on one shared H100.", "rev-vdW-DF2 force constants of an adsorbate by finite differences in our DFT code (83 atoms): 440 s on 16 vCPUs (Intel Xeon)."]}